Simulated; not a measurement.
{"formula": "Y7Rh3", "space_group": "P6_3mc", "property": "barrier to an atom's migration", "of": {"atom": "Y", "mechanism": "interstitial", "path": "the easiest"}, "method": {"name": "a search for hops in the learned potential PET-OMat, which gave no path to be calculated in r²SCAN", "program": "UPET 0.3.1 and ASE 3.30", "known_error": "For self-interstitials in our tests, plain r²SCAN was within 0.06 eV of the measured barrier in four pure metals, and 0.8 eV above it in platinum."}, "notes": ["The search ran in the learned potential PET-OMat, in a supercell of 60 atoms that repeats every 11.6 Å, with the crystal's lattice held. The interstitial and its saddles were then relaxed again in a cell of 240 atoms (18.7 Å), whose energies are given.", "Within one search, any second potential only recalculates the energies, with no atom moved, and its figures aren't given here.", "The remaining notes are on the crystal's structure and ground state.", "A real form can lie above another if it is made at high pressure or temperature. DFT can also misrank two forms, as r²SCAN puts rutile above anatase, and hcp Co above bcc."], "caution": "The crystal's structure or ground state is in some doubt; see the notes after the results.", "values": {"barrier_eV": null}, "structure": {"cell": {"a": 9.823, "c": 6.229}, "sites": [["Y", "2b", "1/3", "2/3", 0], ["Y", "6c", 0.1246, 0.8754, 0.2037], ["Y", "6c", 0.4582, 0.5418, 0.5208], ["Rh", "6c", 0.1892, 0.8108, 0.7798]], "relaxed_in": "r²SCAN", "starting_structure": "a calculated one from the Materials Project"}, "ground_state": {"method": "r²SCAN", "program": "dft", "energy_above_hull_meV_per_atom": 6, "magnetic_order": "ferromagnetic"}, "notes_on_the_results": {"notes": ["No barrier is given, since in the learned potential PET-OMat the extra Y takes a site of Rh and pushes that atom out, which would then move on in its place.", "The interstitial can rest in several forms. The lowest turned up only along one of the paths, and is at (0.39, 0.19, 0.30), with 1 Rh at 2.99 Å and 8 Y at 3.09 to 3.44 Å (1 atom of Rh has moved 3.0 Å). Form A, which is 0.40 eV higher, is a pair of Y atoms 2.84 Å apart that share one Y2 site. Form B, which is 0.38 eV higher, is at (0.08, 0.17, 0.49), with 3 Rh at 2.71 to 2.90 Å and 3 Y at 2.83 to 3.04 Å. Form C, which is 0.43 eV higher, is at (0.00, 0.00, 0.09), with 3 Rh at 3.03 Å and 6 Y at 3.02 to 3.29 Å. Form D, which is 0.62 eV higher, is at (0.43, 0.21, 0.40), with 1 Rh at 2.58 Å and 6 Y at 2.90 to 3.38 Å (1 atom of Rh has moved 1.7 Å).", "Energies are counted from the interstitial's lowest form. The interstitial's lowest hops are one from form B to form A, in which 2 atoms move together, by 1.35 and 1.29 Å, with its saddle at 0.44 eV; one from form A to form C, in which 2 atoms move together, by 1.35 and 1.09 Å, at 0.47 eV; one from form B to form A, in which 2 atoms move together, by 1.87 and 1.50 Å, at 0.59 eV. Of 40 candidate hops, 10 were followed to a saddle, and 7 of those proved to be several hops in a row.", "As the potential relaxes them, without DFT, the hops that it followed to a saddle cross the crystal along c at 0.59 eV, which fails a check and may be far off. That figure doesn't count as a value. Halfway along, and roughly relaxed by the potential in the smaller cell, one hop whose saddle wasn't reached lies at 0.36 eV. The search broke down there, so that is no result. Every barrier, place, length and energy here, but the perfect crystal's, comes from structures that the learned potential relaxed and DFT didn't.", "The remaining notes are on the crystal's structure and ground state.", "The crystal lies 6 meV per atom above another structure of this formula, one built by analogy with a form of Pr₇Ru₃, in space group Pnma.", "DFT often gives a metal weak moments that the real one lacks, so this one's may not be real."]}, "run_times": {"this_property": ["The learned potential PET-OMat, relaxations and nudged elastic bands for an interstitial's hops, then single points of the smaller cell in MACE-MPA-0 (61 atoms, at least 10 paths, minima and saddles relaxed again with 241 atoms): 65 min on 16 vCPUs (AMD EPYC)."]}}